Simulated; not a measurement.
{"formula": "CuInZrTe3", "space_group": "Cmcm", "property": "dielectric response", "method": {"name": "r²SCAN perturbation theory for the field, and r²SCAN+rVV10 finite displacements for the vibrations, at 0 K", "program": "dft", "known_error": "In our tests against measurements, in r²SCAN, electronic permittivities were typically 5% off (81 crystals)."}, "notes": ["HSE06, or a U, can also open a gap in a crystal that is really a metal, and an insulator's response then doesn't apply to it.", "The remaining notes are on the crystal's structure and ground state.", "r²SCAN+rVV10 puts Cu's and Ag's filled d levels too high, so such a compound's gap is typically 0.6 to 1.1 eV too narrow, and can close."], "values": {"static_permittivity": null, "electronic_permittivity": null, "ionic_permittivity": null, "refractive_index": null, "principal_refractive_indices": null, "birefringence": null, "reflectance_below_the_gap": null, "electronic_polarisability_Å3_per_formula_unit": null, "static_permittivity_tensor": null, "electronic_permittivity_tensor": null, "born_charges_e": null, "infrared_active_frequencies_cm-1": null, "permittivity_that_each_adds": null, "other_optical_frequencies_cm-1": null, "highest_polar_longitudinal_frequency_cm-1": null}, "structure": {"cell": {"a": 4.049, "b": 14.91, "c": 10.705}, "sites": [["Cu", "4c", 0, 0.4676, 0.25], ["In", "4c", 0, 0.7549, 0.25], ["Zr", "4a", 0, 0, 0], ["Te", "4c", 0, 0.077, 0.25], ["Te", "8f", 0, 0.3638, 0.0563]], "relaxed_in": "r²SCAN+rVV10", "starting_structure": "a calculated one from the Open Quantum Materials Database"}, "ground_state": {"method": "r²SCAN+rVV10", "program": "dft", "energy_above_hull_meV_per_atom": 50, "magnetic_order": "none"}, "notes_on_the_results": {"notes": ["No permittivity is given. In r²SCAN+rVV10 the crystal has no gap, so it screens a steady field completely.", "The crystal has no gap in r²SCAN+rVV10, and a separate run found one of 0.11 eV in HSE06. Band gap in HSE06, with spin–orbit coupling: none, or under 0.05 eV, against 0.11 eV without it.", "The remaining notes are on the crystal's structure and ground state.", "Spin–orbit coupling takes the ground state's density of states at the Fermi level from 0.04 to 0.07 per eV per atom."]}}